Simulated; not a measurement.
{"formula": "Ba2Sr2Cu3CoO12", "space_group": "Pm", "property": "orbital make-up of the electronic states", "method": {"name": "r²SCAN, with Löwdin's projections of the states", "program": "our DFT code", "known_error": "In our tests on 61 crystals, our DFT code and VASP agreed within 0.05 eV on a centre and 1 point on a share nine times in ten, but another choice of orbitals often changes a share by 10 to 60% of itself, and typically moves a centre by 0.1 eV, or by 0.3 for an early metal's d and 0.7 for a metal's p."}, "notes": ["Our DFT code projects the states on free atoms' orbitals, made orthogonal by Löwdin's method, and our own script averages over energy, so counts and shares are approximate.", "A shell's centre is the mean energy of the middle 80% of its filled states, over all its element's atoms, and its marks are the means around their 10% and 90% points. Its count includes its share of the bonds, so a formally empty shell has one too.", "What a shell has below the lowest energy that is counted, as in the 2s bands of N, O and F, is left out, so its count can be short.", "Energies are from the Fermi level, and states are counted down to −12 eV, or −17 for Ba 5p. A shell may have gaps between its marks, so its centre is a mean and needn't be a level. Weight in a distant band can pull a mark far out, and the centre too.", "Densities of states are of both spins, and are converged to about 5%, except beside narrow peaks and in dips. Those at the Fermi level are averaged over about 0.1 eV, so beside a steep edge they take in its tail.", "The rest of the states lies in shells that aren't named, such as most elements' outer s, or in no orbital, as between the atoms. Most metals' empty p shells aren't projected on, so their neighbours' counts and shares take in part of that weight.", "The empty d shells of Ba and Sr are projected on for the shares, and not for the counts.", "The d shells of Ba and Sr are wide enough to take in part of the neighbours' states, so their weight at the Fermi level can be too high.", "These states are calculated without spin–orbit coupling, which would split Ba 5p.", "The remaining notes are on the crystal's structure and ground state.", "Without a U, r²SCAN can turn an insulating oxide or halide with moments into a metal.", "r²SCAN can give a metal moments that are too large, or that the real one lacks, and can choose the wrong order."], "caution": "The crystal's structure or ground state is in some doubt; see the notes after the results.", "structure": {"cell": {"a": 7.779, "b": 7.761, "c": 7.782, "beta": 90.15}, "sites": [["Ba", "1a", 0, 0, 0], ["Ba", "1a", 0.4952, 0, 0.0013], ["Ba", "1b", 0.001, 0.5, 0.4949], ["Ba", "1b", 0.4962, 0.5, 1], ["Sr", "1a", 0.0041, 0, 0.4924], ["Sr", "1a", 0.4935, 0, 0.4938], ["Sr", "1b", 0.0024, 0.5, 0.0026], ["Sr", "1b", 0.4931, 0.5, 0.4928], ["Cu", "2c", 0.2482, 0.2501, 0.2488], ["Cu", "2c", 0.248, 0.2501, 0.7467], ["Cu", "2c", 0.7483, 0.25, 0.2484], ["Co", "2c", 0.748, 0.2496, 0.7438], ["O", "1a", 0.2486, 0, 0.2583], ["O", "1a", 0.248, 0, 0.7356], ["O", "1a", 0.7481, 0, 0.2604], ["O", "1a", 0.7482, 0, 0.7418], ["O", "1b", 0.249, 0.5, 0.25], ["O", "1b", 0.2499, 0.5, 0.7436], ["O", "1b", 0.7481, 0.5, 0.2485], ["O", "1b", 0.7473, 0.5, 0.744], ["O", "2c", 0.2428, 0.2549, 0.9963], ["O", "2c", 0.2524, 0.2461, 0.4989], ["O", "2c", 0.4997, 0.25, 0.2588], ["O", "2c", 0.5094, 0.2495, 0.7408], ["O", "2c", 0.7465, 0.2475, 0.5079], ["O", "2c", 0.7513, 0.2536, 0.9843], ["O", "2c", 0.9869, 0.25, 0.7455], ["O", "2c", 0.9969, 0.2495, 0.2489]], "relaxed_in": "r²SCAN", "starting_structure": "a calculated one from the Materials Project"}, "values": {"filled_shells": {"Ba 5p": {"electrons_per_atom": 5.9, "centre_eV": -9.78, "lower_mark_eV": -10.1, "upper_mark_eV": -7.2}, "Cu 3d": {"electrons_per_atom": 9.0, "centre_eV": -3.26, "lower_mark_eV": -5.0, "upper_mark_eV": -0.9}, "Co 3d": {"electrons_per_atom": 6.8, "centre_eV": -4.5, "lower_mark_eV": -6.2, "upper_mark_eV": -1.4}, "O 2p": {"electrons_per_atom": 5.0, "centre_eV": -2.24, "lower_mark_eV": -5.3, "upper_mark_eV": -0.5}}, "states_at_the_fermi_level_per_eV_per_atom": 0.49, "mean_states_per_eV_per_atom_in_ranges_from_the_fermi_level": {"−1.5 to 0 eV": 1.22, "−0.3 to 0 eV": 0.64, "0 to 0.3 eV": 0.38, "0 to 1.5 eV": 0.32}, "shares_at_the_fermi_level_percent": {"O 2p": 77, "Cu 3d": 13, "Co 3d": 5, "Ba 5d": 1, "Sr 4d": 1, "the rest": 3}, "states_at_the_fermi_level_per_eV_per_atom_of_its_element": {"Ba 5d": 0.028, "Sr 4d": 0.026, "Cu 3d": 0.44, "Co 3d": 0.49, "O 2p": 0.64}}, "ground_state": {"method": "r²SCAN", "program": "our DFT code", "energy_above_hull_meV_per_atom": 156, "magnetic_order": "ferromagnetic", "kind_of_order_is_decided_in_this_method": false}, "notes_on_the_results": {"notes": ["Within 1.5 eV of the Fermi level the density of states, per eV and atom and averaged over about 0.1 eV, is highest (1.77) at −1.05 eV. It stays above half of that from −1.88 to −0.33 eV, which reaches beyond those 1.5 eV. Within 1.5 eV of the Fermi level it is lowest (0.18) at +1.40 eV.", "The remaining notes are on the crystal's structure and ground state.", "The magnetic order is undecided, since the lowest states are too close to rank with confidence."]}, "run_times": {"this_property": ["Our DFT code, r²SCAN single point with density of states, 4 runs (40 atoms, 9×9×9 k-mesh for the density of states, spin-polarised): from 23 min to 46 min (both of those: 7×7×7 k-mesh) on 16 vCPUs, summing to 2.4 h.", "Of these, the runs added for the analysis of the shells (methods run: r²SCAN) used 23 vCPU-hours.", "Of these, the runs added for the analysis of the Fermi level (methods run: r²SCAN) used 16 vCPU-hours.", "A calculation may also rest on runs that weren't added for it."]}}